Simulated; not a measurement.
{"formula": "Sr2Rh2Cd", "space_group": "Immm", "property": "relaxed structure and formation energy", "method": {"name": "r²SCAN", "program": "dft", "known_error": "On alloys and other crystals with few anions or none in our tests, it missed measured formation enthalpies by 0.05 eV per atom and volumes by 1.5% on average. Its competing phases and elements may have used any of our builds. Put on one zero, their energies agreed within 0.13 meV per atom in nine of ten, but about one magnetic run in fifty ended in another state."}, "notes": ["A learned potential took the relaxation's first steps, and DFT finished it. No distortion of lower symmetry was looked for, except any that an order of spins or orbitals brings, so the crystal may be unstable against one.", "The hull is built from a list of measured and predicted phases of these elements, in the same method. Most of those were relaxed by a learned potential and then loosely by DFT, which in a few left the potential's cell as it was.", "In our tests the cohesive energies of 22 transition metals missed by 0.4 eV per atom on average, and a compound carries its elements' errors in proportion.", "The states at the Fermi level are averaged over about 0.1 eV.", "The formation energy is relative to fcc Sr (ferromagnetic in r²SCAN, unlike the real metal; the moments lower that metal by about 8 meV per Sr atom), fcc Rh and hcp Cd.", "Our list of phases has no other structure of this formula, so none was compared."], "structure": {"cell": {"a": 4.466, "b": 5.879, "c": 9.148}, "sites": [["Sr", "4i", 0, 0, 0.2966], ["Rh", "4g", 0, 0.2776, 0], ["Cd", "2b", 0, 0.5, 0.5]], "relaxed_in": "r²SCAN", "before_relaxation": {"source": "a calculated one from the Alexandria database", "space_group": "Immm", "cell": {"a": 4.515, "b": 5.933, "c": 9.192}, "sites": [["Sr", "4i", 0, 0, 0.2966], ["Rh", "4g", 0, 0.2772, 0], ["Cd", "2b", 0, 0.5, 0.5]]}}, "values": {"formation_energy_eV_per_atom": -0.333, "energy_above_hull_meV_per_atom": 0, "cohesive_energy_eV_per_atom": 3.44, "band_gap_eV": 0.0, "states_at_fermi_level_per_eV_per_atom": 0.56, "unenhanced_sommerfeld_coefficient_mJ_per_K2_per_mol_of_atoms": 1.32, "density_g_per_cm3": 6.82, "volume_Å3_per_atom": 24.02, "magnetic_order": "none", "dimensions_of_bonding": 3, "is_polar": false, "nearest_neighbours_Å": {"Rh–Rh": 2.62, "Rh–Cd": 2.77, "Sr–Rh": 3.17}, "neighbours": {"Sr": "6 Rh (2 at 3.17 and 4 at 3.19 Å), 4 Cd (2 at 3.48 and 2 at 3.51 Å) and 5 Sr (1 at 3.72 and 4 at 3.79 Å)", "Rh": "2 Rh at 2.62 and 3.26 Å, 2 Cd at 2.77 Å and 6 Sr (2 at 3.17 and 4 at 3.19 Å)", "Cd": "4 Rh at 2.77 Å and 8 Sr (4 at 3.48 and 4 at 3.51 Å) [icosahedron]"}, "lowest_mixture_of_other_formulas": [{"formula": "Sr3Rh3Cd", "space_group": "Cmcm", "share_of_atoms": 0.84, "formation_energy_eV_per_atom": -0.324, "structure_is_from": "Alexandria"}, {"formula": "SrRhCd2", "space_group": "Pnma", "share_of_atoms": 0.16, "formation_energy_eV_per_atom": -0.378, "structure_is_by_analogy": true}], "energy_above_that_mixture_meV_per_atom": -1}, "notes_on_the_results": {"notes": ["The relaxed crystal is itself among the listed phases, one from Alexandria.", "No lower state came from starting with parallel or opposed spins."]}, "run_times": {"relaxation_and_ground_state": ["The learned potential PET-MAD, first guess at the structure, which DFT may not use (5 atoms): 17 s on 4 vCPUs (AMD EPYC).", "r²SCAN single point, 9 runs: from 4 s (5 atoms, 72 k-points, spin-polarised) to 9 s (10 atoms, 128 k-points, spin-polarised, light settings) on 4 vCPUs (AMD EPYC), summing to 63 s.", "r²SCAN single point, 2 runs (10 atoms, 128 k-points, spin-polarised, light settings): 4 s each on 16 vCPUs (AMD EPYC).", "r²SCAN relaxation (5 atoms, 320 k-points, 5 steps): 9 s on 4 vCPUs (AMD EPYC).", "r²SCAN relaxation (5 atoms, 756 k-points, 4 steps): 20 s on 16 vCPUs (Intel Xeon).", "r²SCAN single point with band energies (5 atoms, 432 k-points, bands at 300 k-points): 10 s on 4 vCPUs (AMD EPYC).", "Together these used 14 vCPU-minutes."]}}